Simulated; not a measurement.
{"formula": "K3Mn2O8", "space_group": "C2/m", "property": "Bader charges", "method": {"name": "r²SCAN+U (U = 1.7 eV on Mn), with Bader's analysis of the density", "program": "our DFT code", "known_error": "In our tests on over 100 crystals, our DFT code's and VASP's mean charges of an element differed by 0.01 e in the median, and by about 0.3 e at most, in perchlorates, where our DFT code's match a calculation with all the electrons."}, "notes": ["A Bader charge is not an oxidation state: in a salt it's usually smaller, and in an alloy it also counts how the atoms share the space.", "Our own script averages the atoms' charges, and gives any maximum of the density on a bond between two like atoms of a non-metal or metalloid to those atoms.", "Electrons between the atoms, as in an electride, count as an atom's unless the density has a maximum there.", "The remaining notes are on the crystal's structure and ground state.", "r²SCAN+U can choose the wrong magnetic order, or give one to a crystal that really has none."], "caution": "The crystal's structure or ground state is in some doubt; see the notes after the results.", "structure": {"cell": {"a": 9.91, "b": 5.726, "c": 7.779, "beta": 114.91}, "sites": [["K", "2a", 0, 0, 0], ["K", "4i", 0.2041, 0, 0.6108], ["Mn", "4i", 0.4084, 0, 0.2231], ["O", "4i", 0.28, 0, 0.3003], ["O", "4i", 0.3316, 0, 0.9948], ["O", "8j", 0.0115, 0.2703, 0.3015]], "relaxed_in": "r²SCAN+U (U = 1.7 eV on Mn)", "starting_structure": "a calculated one from the Materials Project"}, "values": {"mean_charges_e": {"K": 0.89, "Mn": 2.04, "O": -0.84}, "mean_basin_volumes_Å3": {"K": 18.4, "Mn": 7.1, "O": 16.3}}, "ground_state": {"method": "r²SCAN+U", "program": "our DFT code", "energy_above_hull_meV_per_atom": 41, "magnetic_order": "ferromagnetic", "kind_of_order_is_decided_in_this_method": false}, "notes_on_the_results": {"notes": ["The remaining notes are on the crystal's structure and ground state.", "The crystal's structure is within 0.1 Å of space group R-3m.", "The crystal's relaxation began in space group P2_1/m with 26 atoms in the primitive cell, and ended within 0.03 Å of the higher symmetry of space group C2/m.", "The magnetic order is undecided, since the lowest states are too close to rank with confidence.", "The ground state's Fermi level lies about 0.3 eV above a gap of about 1.6 eV, with 1 electron between them for every 13 atoms.", "The crystal comes out as a metal with its U, which suits insulators: a U favours moments, and an order of charges or orbitals that would open a gap can be missed."]}, "run_times": {"this_property": ["Our DFT code, r²SCAN+U single point with Bader charges (26 atoms, 240 k-points, spin-polarised): 2.6 min on 16 vCPUs (AMD EPYC)."]}}